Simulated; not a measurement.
{"formula": "In2(CN2)3", "space_group": "R-3c", "property": "point defect", "of": {"defect": "interstitial In"}, "method": {"name": "HSE06 supercell at one k-point, with the atoms held where r²SCAN left them after a search in PBEsol, and corrected for its size", "program": "VASP 6.6.1, with our DFT code for the band gap and the permittivities, and pydefect 0.10.1 for the correction"}, "notes": ["Charges from +3 to +1 were calculated, in a supercell of 66 atoms whose images lie 10.3 Å apart. There, at one mean-value k-point, away from Γ, VASP relaxed eight defect structures with PBEsol, and then, with r²SCAN, the best at each charge that the defect held. A relaxation stops, often at its first step in the second functional, once it is predicted to gain under 4 meV more in the first or 8 meV in the second, and that gain is counted. One that runs out of steps may have up to 50 meV left. The size correction (after Kumagai and Oba) uses a static permittivity of 6.3 to 14.2 by axis.", "Only its likeliest places were calculated, so a lower one may have been missed. Only the nearest neighbours are listed, so longer bonds may be left out.", "The remaining notes are on the crystal's structure and ground state.", "The gap in r²SCAN is typically 20 to 30% too narrow, by our tests."], "caution": "Some of these results are doubtful; see the notes after them.", "values": {"host_band_gap_eV": 3.37, "stable_charges": null, "transition_levels": [{"charges": "+3/+1", "above_valence_band_eV": 1.63, "below_conduction_band_eV": 1.73}, {"charges": "+1/0", "above_valence_band_eV": null, "below_conduction_band_eV": null}]}, "structure": {"cell": {"a": 6.094, "c": 28.914}, "sites": [["In", "12c", 0, 0, 0.1638], ["C", "18e", 0.303, 0, 0.25], ["N", "36f", 0.0047, 0.3987, 0.9574]], "relaxed_in": "r²SCAN", "starting_structure": "a calculated one from the Alexandria database"}, "ground_state": {"method": "r²SCAN", "program": "our DFT code", "energy_above_hull_meV_per_atom": 0, "magnetic_order": "none"}, "notes_on_the_results": {"notes": ["VASP then ran HSE06 on three of the defect's structures and on the perfect cell, with the atoms held. Those are the states that were stable in r²SCAN or might become so, and the hybrid hasn't tested any other charge. The valence-band top is the perfect cell's highest level, moved by r²SCAN's step from its k-point to the true top, and the gap of 3.4 eV is HSE06's by our DFT code.", "The study in r²SCAN has these doubts. No charge more negative than +1 was calculated. The defect may rearrange again to take more carriers, so which of those are stable isn't known. The hybrid ran only on its structures, so a level beside a charge of 0 isn't settled here either.", "As the Fermi level rises through the gap, the defect's charge seems to go from +3 to +1, then 0. (+3/+1) lies 1.63 eV above the valence-band top and 1.73 eV below the conduction-band bottom. It takes more than one electron at once (negative U), and there the charge +2 lies 0.27 eV higher. (+1/0) isn't settled: at a charge of 0, its electron might trap itself in so polar a crystal, and no distortion that would trap it was calculated. It isn't known whether the defect can turn negative.", "Counting from the valence-band top, the study from r²SCAN's energies, in the same gap, has (+3/+1) at 1.59 eV; (+1/0) not settled. Not all of that study's levels are settled.", "At a charge of +3, it has 6 N at 2.29 Å. At a charge of +1, it has 6 N at 2.73 Å and 6 C at 3.28 Å.", "HSE06 often makes so wide a gap too narrow, by a few tenths of an eV or, in the widest, by over 2 eV, so levels may lie further from one edge or both than is given, and one just inside the true gap may be missed."], "on_the_method": {"known_error": "This sort of defect wasn't checked systematically, but donors' levels deeper than 0.1 eV were 0.3 eV from measured ones on average, and anion vacancies' 0.5 eV."}}, "run_times": {"this_property": ["Our DFT code, r²SCAN single point (22 atoms, 32 k-points): 6 s on 4 vCPUs (Intel Xeon Platinum 8375C).", "Our DFT code, HSE06 single point with band energies (22 atoms, 32 k-points, bands at 1 k-point): 28 s on 16 vCPUs (AMD EPYC).", "Our DFT code, r²SCAN single point with band energies (22 atoms, 64 k-points, bands at 4 k-points): 2 s on one H100 GPU.", "Our DFT code, r²SCAN DFPT Γ-point phonons, permittivity and Born charges with their ground state (22 atoms, 49 k-points, further k-points of its own for the field's response): 2.1 min on 4 vCPUs (AMD EPYC).", "pydefect, finite-size charge corrections, 14 runs: 2 to 3 s each on 4 vCPUs, summing to 32 s.", "Its runs, timed or not, include those on the perfect crystal, and the semilocal search for the defect's structures."]}}